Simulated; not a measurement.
{"formula": "Ba2Eu(AsO4)2", "space_group": "R-3m", "property": "band gap", "method": {"name": "HSE06, without phonons or spin–orbit coupling", "program": "our DFT code", "known_error": "In our tests on three rock-salt chalcogenides of divalent europium, HSE06's gap was 1 to 1.5 eV narrower than the measured one, and we have no test on its other compounds."}, "notes": ["With divalent europium this gap depends on the code: VASP's is usually about 0.3 eV narrower than our DFT code's.", "HSE06 with spin–orbit coupling isn't set up here for magnets.", "Coordinates of k are in the reciprocal axes of the conventional cell.", "The remaining notes are on the crystal's structure and ground state.", "r²SCAN can make the volume of a compound of divalent Eu 5% too small.", "r²SCAN puts europium's filled 4f states too high, so the real gap may be much wider than r²SCAN's.", "r²SCAN can choose the wrong magnetic order, or give one to a crystal that really has none."], "caution": "The crystal's structure or ground state is in some doubt; see the notes after the results.", "structure": {"cell": {"a": 5.724, "c": 21.011}, "sites": [["Ba", "6c", 0, 0, 0.2046], ["Eu", "3a", 0, 0, 0], ["As", "6c", 0, 0, 0.4036], ["O", "6c", 0, 0, 0.3239], ["O", "18h", 0.1617, 0.8383, 0.5696]], "relaxed_in": "r²SCAN", "starting_structure": "a calculated one from the Open Quantum Materials Database"}, "values": {"band_gap_eV": 2.6, "gap_type": "direct", "valence_top_at": "Γ", "conduction_bottom_at": "Γ", "least_direct_gap_eV": 2.6, "band_gap_with_spin_orbit_eV": null}, "ground_state": {"method": "r²SCAN", "program": "our DFT code", "energy_above_hull_meV_per_atom": 42, "band_gap_eV": 0.36, "magnetic_order": "ferromagnetic", "kind_of_order_is_decided_in_this_method": false}, "notes_on_the_results": {"notes": ["Both edges belong to the majority spin.", "The valence bands are as high at the zone-boundary point k = (0.5, 0, 0.5), to within 0.01 eV.", "The remaining notes are on the crystal's structure and ground state.", "The magnetic order is undecided, since the lowest states are too close to rank with confidence.", "The gap depends on the order: in r²SCAN and on the same k-points, another state, with opposed spins and no net moment, has a gap that is 0.06 eV wider."]}, "run_times": {"this_property": ["Our DFT code, HSE06 single point with band energies (13 atoms, 49 k-points, bands at 3 k-points, spin-polarised): 19 s on 16 vCPUs (AMD EPYC)."]}}